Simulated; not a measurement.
{"formula": "BaCoZnGa2", "space_group": "P4/mmm", "property": "magnetocrystalline anisotropy and orbital moments", "method": {"name": "r²SCAN with spin–orbit coupling, in the projected form, by second variation, summed by tetrahedra", "program": "dft", "known_error": "On 20 ferromagnetic metals in our tests, given their measured structures and orders, it had the measured easy direction for 16 and the anisotropy constant within a factor of two for 10, but another order can reverse its sign. r²SCAN has no unique form for spins that can tilt. On 60 random magnets with small cells, in the DFT code but with smearing, older PAW data and coarser k-meshes, the spin–orbit part in its multicollinear form, which we trust less, differed from the projected form's by a median of 21%, and had the other sign for 6. In the projected form, second variation came within 10% of self-consistent runs for 56 of the 58 of those that had both."}, "notes": ["The anisotropy is for 0 K, and includes the dipolar energy. We haven't tested the orbital moments against measurements.", "The remaining notes are on the crystal's structure and ground state.", "r²SCAN puts the magnetic metals Cr, Fe and Co too low in energy beside many of their compounds, so one that has been made can seem unstable, most of all where that element is among its competing phases.", "r²SCAN can give a metal moments that are too large, or that the real one lacks, and can choose the wrong order."], "values": {"anisotropy_constant_MJ_per_m3": -0.092, "anisotropy_energy_meV_per_magnetic_atom": -0.059, "easy_plane_at_right_angles_to": "c", "direction_is_clear_of_the_k_point_error": true, "spin_magnetisation_T": 0.1, "orbital_moments_μB": {"spins along c": {"Ba": -0.002, "Co": 0.042}, "spins along a": {"Ba": -0.003, "Co": 0.039}}}, "structure": {"cell": {"a": 4.645, "c": 4.803}, "sites": [["Ba", "1a", 0, 0, 0], ["Co", "1d", 0.5, 0.5, 0.5], ["Zn", "1c", 0.5, 0.5, 0], ["Ga", "2e", 0, 0.5, 0.5]], "relaxed_in": "r²SCAN", "starting_structure": "a calculated one from the Alexandria database"}, "ground_state": {"method": "r²SCAN", "program": "dft", "energy_above_hull_meV_per_atom": 89, "magnetic_order": "ferromagnetic"}, "notes_on_the_results": {"notes": ["Spin–orbit coupling is added to the collinear state by second variation. In r²SCAN the spin moments within atomic spheres are Ba 0.08, Co 0.72 μB.", "The spins lie in the plane at right angles to c. Along c they cost 0.059 meV per magnetic atom more, so K = −0.092 MJ/m³, to within about 0.005 from the k-points and how they are summed.", "In meV per magnetic atom, the energy along a less that along c is made of −0.057 from spin–orbit coupling in second variation with smearing, −0.003 from removing the smearing and +0.000 from the dipolar fields between the atoms (without a sample's shape). Half the change in each element's spin–orbit energy is Ba −0.127, Co +0.042, Zn −0.014, Ga +0.047. That splits what two elements cause together equally between them, and would add up to the first part if second order were exact.", "Orbital moments are means over a site's atoms, projected on orthogonalised (Löwdin) atomic orbitals, in second variation, and positive where parallel to the atom's spin.", "The anisotropy field 2|K|/M would be 2.32 T, but no field, magnetic hardness or energy product is given as a value where μ₀M is under 0.2 T.", "The dipolar part is summed over the spin density of the run without spin–orbit coupling. It leaves out each atom's field on itself, taking an atom to be all the points that lie nearest to it.", "In its projected form, r²SCAN sees the spin density only along the direction that is being tested, so a tilt of the spins away from that direction has no exchange field.", "The finest k-mesh has 3,072 points. The directions' energies are summed on it by tetrahedra, which have no smearing but converge more slowly with the k-mesh. The density, the spin and orbital moments and the elements' shares have a Gaussian smearing of 0.1 eV. The PAW data and the cutoff, of 561 eV, are the defaults of the DFT code."]}, "run_times": {"this_property": ["r²SCAN single point (5 atoms, 384 k-points, spin-polarised): 20 s on 4 vCPUs (Intel Xeon).", "NumPy and SciPy, dipolar sum over the spin density: 4 s on 4 vCPUs (Intel Xeon).", "r²SCAN single point with force-theorem magnetic anisotropy, continued from the converged state (5 atoms, 384 k-points, 3,072-point k-mesh for the non-self-consistent bands, spin-polarised): 2.0 min on 4 vCPUs (Intel Xeon).", "Together these used 9.5 vCPU-minutes."]}}